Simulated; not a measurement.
{"formula": "La4NiO8", "space_group": "Cmmm", "property": "spin–orbit splittings at the band edges", "method": {"name": "r²SCAN with spin–orbit coupling", "program": "dft", "known_error": "In our tests on 11 semiconductors with no atom heavier than tellurium, r²SCAN's split-off energies were typically 5% under the measured ones (in Carrier and Wei, arXiv:cond-mat/0403409), while its gaps are usually too narrow, and its spin splittings have had only one test against measurement (Sakano et al., arXiv:1205.3005)."}, "notes": ["The bands, and so the gap, were made self-consistent with spin–orbit coupling, with no atom moved.", "The crystal has an inversion, which with time reversal keeps every level twofold, so no band's spins are split.", "Coordinates of k are in the reciprocal axes of the conventional cell.", "The remaining notes are on the crystal's structure and ground state.", "In a compound of low-spin Fe, Co or Ni without moments, the gap in r²SCAN+U can be too wide as well as too narrow."], "structure": {"cell": {"a": 5.307, "b": 12.716, "c": 5.315}, "sites": [["La", "4i", 0, 0.3674, 0], ["La", "4j", 0, 0.1336, 0.5], ["Ni", "2a", 0, 0, 0], ["O", "4i", 0, 0.157, 0], ["O", "4j", 0, 0.3123, 0.5], ["O", "8o", 0.2484, 0, 0.2373]], "relaxed_in": "r²SCAN+U (U = 2.4 eV on Ni)", "starting_structure": "a calculated one from the Alexandria database"}, "values": {"r²SCAN_gap_without_the_coupling_eV": 1.05, "r²SCAN_gap_with_the_coupling_eV": 1.05, "valence_top_at": "zone-boundary point k = (0, 0, 0.5)", "conduction_bottom_at": "zone-boundary point k = (0, 0, 0.5)", "valence_spin_splitting_meV": 0, "valence_spin_splitting_coefficient_α_eV_Å": 0, "conduction_spin_splitting_meV": 0, "conduction_spin_splitting_coefficient_α_eV_Å": 0}, "ground_state": {"method": "r²SCAN+U", "program": "dft", "energy_above_hull_meV_per_atom": 81, "magnetic_order": "none"}, "notes_on_the_results": {"notes": ["Without the coupling, neither edge is a threefold level that lies clear of the other bands, so no split-off energy is given."]}, "run_times": {"this_property": ["r²SCAN single point, 2 runs (13 atoms): 9 s (75 k-points) and 14 s (200 k-points) on 4 vCPUs (AMD EPYC).", "r²SCAN single point with band energies, 2 runs (13 atoms, 75 k-points): 10 s (bands at 14 k-points) and 16 s (bands at 63 k-points) on 4 vCPUs (AMD EPYC).", "r²SCAN+SOC single point with band energies (13 atoms, 75 k-points, with a search for the band edges over many further k-points): 15 s on 16 vCPUs (AMD EPYC).", "Together these used 7.3 vCPU-minutes."]}}